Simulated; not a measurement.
{"formula": "Ca2PdPt3Si4", "space_group": "P-4m2", "property": "optical response and colour of a metal", "method": {"name": "r²SCAN", "program": "dft", "known_error": "In our tests on 21 metals, its reflectance near 633 nm missed the measured one by 4 percentage points in the median, but by 19 to 28 in copper, TiN and AuAl₂, and in an earlier test by 38 in VN."}, "notes": ["The spectrum is that of independent particles, without local fields or spin–orbit coupling. The free electrons' damping isn't calculated, but taken as 0.1 eV. The transitions between bands are smeared by 0.1 eV, and their lifetimes, which would smooth peaks and dips, are left out.", "A reflectance is a flat surface's at normal incidence, and the colour is that of its mirror reflection in daylight. They and ε are means over polarisations. The film is free-standing and has that mean ε, and the sunlight is AM1.5G. The sphere is far smaller than the wavelength, and a value for a range is a mean over photon energy.", "The lowest plasmon is taken as the first energy at which ε₁ rises through zero with an ε₂ under 2, or under 5 if that zero is sharp. The strongest peak of energy loss can lie far higher. Over 8 eV ε₁ often grazes zero, so the plasmon can be many eV wide, and another zero could have counted. Its energy hasn't been tested against measurement."], "values": {"unscreened_plasma_energy_of_free_electrons_eV": 4.74, "least_unscreened_plasma_energy_over_polarisations_eV": 2.4, "polarisation_of_plasmon_and_onset": "across c", "lowest_plasmon_eV": 17.6, "interband_onset_eV": null, "reflectance_percent": {"450 nm": 48, "550 nm": 62, "633 nm": 64, "650 nm": 66}, "permittivity_at_633_nm": {"ε1": -9.7, "ε2": 12}, "interband_ε2": {"0.5 eV": 52, "0.75 eV": 70, "1 eV": 43, "1.25 eV": 32, "1.5 eV": 21, "2 eV": 11, "3 eV": 6.6, "5 eV": 6.2}, "plasmonic_quality_−ε1/ε2_at_633_nm": 0.82, "colour_CIELAB": {"L*": 82, "a*": -4, "b*": 12, "C*": 12}, "sunlight_absorbed_by_an_opaque_piece_percent": 34, "daylight_through_a_10_nm_film_percent": 37, "width_of_hyperbolic_range_eV": 0.07, "absorption_of_a_small_sphere_in_water_um2_per_um3": {"400 to 700 nm": 30, "700 to 1350 nm": 4.5}, "mean_interband_ε2_from_800_to_2500_nm": 45}, "structure": {"cell": {"a": 4.187, "c": 9.908}, "sites": [["Ca", "2g", 0, 0.5, 0.2542], ["Pd", "1a", 0, 0, 0], ["Pt", "1b", 0.5, 0.5, 0], ["Pt", "2g", 0, 0.5, 0.6261], ["Si", "1c", 0.5, 0.5, 0.5], ["Si", "1d", 0, 0, 0.5], ["Si", "2g", 0, 0.5, 0.8693]], "relaxed_in": "r²SCAN", "starting_structure": "a calculated one from the Alexandria database"}, "ground_state": {"method": "r²SCAN", "program": "dft", "energy_above_hull_meV_per_atom": 0, "magnetic_order": "none"}, "notes_on_the_results": {"notes": ["The free electrons' plasma energy is 4.74 eV (5.5 across c and 2.4 along c). The plasmon is given for light polarised across c, where the crystal conducts best. That polarisation's ε₁ first rises through zero at 2.99 eV, but with an ε₂ of 7.7 that is too damped to count as a plasmon. The lowest zero that is sharp, or has little loss, is the plasmon at 17.60 eV.", "Up to 8 eV, the mean ε₂ of the transitions between bands has local peaks of 69 at 0.7 eV and 6.8 at 6.1 eV. For light polarised across c, the ε₂ of the transitions between bands is already over 1 at 0.3 eV, the lowest energy that is looked at, so no onset is given. A clear window, in which it stays under 1 just above the plasmon, is looked for only where the plasmon lies under 5 eV.", "At 633 nm, by axis, ε is −6.5 + 10i across c and −16 + 15i along c. Depending on the polarisation, it reflects 59% across c and 74% along c, a contrast of 15 points.", "Between 0.5 and 5 eV, a small sphere of it in water absorbs with its most prominent peak at 3.32 eV, where its cross-section for each volume is 51 μm² per μm³ and ε is −0.95 + 3.5i for the polarisation that absorbs most. The sphere's plasmon needs ε₁ near −3.5 and a small ε₂.", "From 0.43 eV to 0.50 eV the crystal is hyperbolic: ε₁ is negative for one polarisation and positive for another, and in both larger in size than ε₂. The loss matters least at 0.48 eV, where ε is −106 + 70i across c and 74 + 70i along c. Its lower end is set by the positive ε₁, and just beyond it ε is 62 + 64i along c. Its upper end is set by the positive ε₁, and just beyond it ε is 78 + 78i along c."]}, "run_times": {"this_property": ["r²SCAN single point with independent-particle optics (10 atoms, 384 k-points, 82 empty bands, k·p interpolation between the k-points): 35 min on 4 vCPUs (AMD EPYC)."]}}